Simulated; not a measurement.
{"formula": "PbPdCl4", "space_group": "I-4m2", "property": "refractive index and optical absorption", "method": {"name": "r²SCAN+rVV10 by independent particles, moved to HSE06's gap, without excitons, local fields, phonons or spin–orbit coupling", "program": "dft", "known_error": "In our tests on 54 crystals with direct gaps over 1.2 eV, it missed the refractive index measured below the gap by 3% on average, while Abbe numbers were about a quarter too high, and absorption near the edge was often only half the measured."}, "notes": ["If p, d or f levels of Pb form a band edge, spin–orbit coupling mixes them, which can brighten a weak or forbidden transition, though not one that parity forbids.", "The onsets share the error of HSE06's gap. We have no test on such crystals, and in our tests on nine compounds of Pd, Pt or Ir without moments, none an oxide, fluoride or chloride, HSE06 missed the measured gap by 0.3 eV on average, either way.", "In our tests on five halides of Tl or Pb, HSE06's gap with the coupling was 0.4 to 1.0 eV narrower than the measured one.", "Coordinates of k are in the reciprocal axes of the conventional cell.", "The remaining notes are on the crystal's structure and ground state.", "In our tests on compounds of Rh, Ir, Pd, Pt or Au with oxygen or a halogen, the gap in r²SCAN+rVV10 was typically 30 to 50% narrower than HSE06's, which may itself be too wide."], "caution": "Some of these results are doubtful; see the notes after them.", "values": {"refractive_index_at_long_wavelengths": 2.06, "electronic_permittivity": 4.23, "refractive_index_at_589_nm": 2.14, "refractive_index_at_589_nm_by_polarisation": {"across c": 2.21, "along c": 1.97}, "birefringence_at_long_wavelengths": 0.213, "birefringence_at_589_nm": 0.241, "abbe_number": null, "onset_of_direct_absorption_at_1_per_μm_eV": 3.19, "onset_above_band_gap_eV": 0.74, "onset_of_direct_absorption_at_10_per_μm_eV": 4.42, "direct_absorption_at_589_nm_per_μm": 0, "efficiency_of_an_ideal_solar_cell_0.5_μm_thick_by_direct_absorption_percent": 2.1}, "structure": {"cell": {"a": 6.789, "c": 7.168}, "sites": [["Pb", "2a", 0, 0, 0], ["Pd", "2c", 0, 0.5, 0.25], ["Cl", "8h", 0.2401, 0.7401, 0.25]], "relaxed_in": "r²SCAN+rVV10", "starting_structure": "a calculated one from the Alexandria database"}, "ground_state": {"method": "r²SCAN+rVV10", "program": "dft", "energy_above_hull_meV_per_atom": 69, "magnetic_order": "none"}, "notes_on_the_results": {"notes": ["Every transition is moved up by 1.24 eV, which makes the least direct gap 2.91 eV, as in HSE06. The band gap in HSE06 is 2.45 eV, and without phonons nothing is absorbed between the two.", "The transition across r²SCAN+rVV10's least direct gap, at the zone-boundary point k = (0.5, 0.5, 0), is forbidden or nearly so: its Kane energy 2|p|²/m is under 0.01 eV. The first transition at that point whose mean Kane energy is 1 eV or more lies 2.17 eV higher.", "The polarisations' onsets lie close together: their spread, from where one reaches 1 per μm to where all do, is 0.04 eV.", "Up to 10 eV, the mean ε₂, smoothed by 0.1 eV, has peaks of 0.39 at 3.6 eV, 6.7 at 5.6 eV and 3.4 at 8.3 eV.", "The mean index rises by 0.0650 from 656 to 486 nm, for an Abbe number of 17.5, which doesn't count, since with phonons the crystal would absorb some of that light across its indirect gap.", "Sunlight (AM1.5G) offers 6.8 mA/cm² above the band gap of 2.45 eV, of which a film 500 nm thick on a mirror, with no reflection at its front, absorbs 1.1 by direct transitions. With only the radiative loss of a perfect absorber with that gap, a film's efficiency would be 2.1%. With so indirect a gap a real film also absorbs with a phonon's help, as silicon does, and could be far more efficient.", "Spin–orbit coupling, which is left out, narrows the least direct gap by 0.67 eV, and may move the onsets by as much. A solar cell's efficiency could be far from this one."]}, "run_times": {"this_property": ["HSE06 single point with band energies (6 atoms, 5×5×5 k-mesh, bands at 4 k-points): 25 s on 16 vCPUs (Intel Xeon).", "r²SCAN+rVV10 single point with independent-particle optics (6 atoms, 5×5×5 k-mesh, 66 bands, k·p interpolation between the k-points): 54 s on 4 vCPUs (Intel Xeon).", "r²SCAN+rVV10 single point with independent-particle optics (6 atoms, 5×5×5 k-mesh, 1 k-point for the optics, 17 empty bands): 25 s on 4 vCPUs (Intel Xeon).", "Together these used 12 vCPU-minutes."]}}